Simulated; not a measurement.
{"formula": "CaPdO3", "space_group": "Pnma", "property": "band gap", "method": {"name": "HSE06, without phonons or spin–orbit coupling, but for the values that name the coupling", "program": "dft", "known_error": "We have no test on such crystals, and in our tests on nine compounds of Pd, Pt or Ir without moments, none an oxide, fluoride or chloride, HSE06 missed the measured gap by 0.3 eV on average, either way."}, "notes": ["Coordinates of k are in the reciprocal axes of the conventional cell."], "values": {"band_gap_eV": 1.56, "gap_type": "indirect", "valence_top_at": "zone-boundary point k = (0.5, 0, 0.5)", "conduction_bottom_at": "Γ", "least_direct_gap_eV": 1.7, "least_direct_gap_at": "zone-boundary point k = (0.5, 0, 0.5)", "band_gap_with_spin_orbit_eV": 1.56}, "structure": {"cell": {"a": 5.606, "b": 7.647, "c": 5.333}, "sites": [["Ca", "4c", 0.0685, 0.25, 0.4796], ["Pd", "4a", 0, 0, 0], ["O", "4c", 0.4616, 0.25, 0.6095], ["O", "8d", 0.1975, 0.5547, 0.6907]], "relaxed_in": "r²SCAN", "starting_structure": "a calculated one from the Open Quantum Materials Database"}, "ground_state": {"method": "r²SCAN", "program": "dft", "energy_above_hull_meV_per_atom": 41, "band_gap_eV": 0.56, "magnetic_order": "none"}, "notes_on_the_results": {"notes": ["Spin–orbit coupling doesn't change the gap in r²SCAN on this structure, and so is taken not to change HSE06's.", "The remaining notes are on the crystal's structure and ground state.", "The crystal lies 41 meV per atom above another structure of this formula, one built by analogy with a form of CaRhO₃, in space group P2_1/m."]}, "run_times": {"this_property": ["HSE06 single point with band energies (20 atoms, 64 k-points, bands at 3 k-points): 22 s on 16 vCPUs (AMD EPYC).", "r²SCAN+SOC single point with band energies (20 atoms, 72 k-points, with a search for the band edges over many further k-points): 17 s on 16 vCPUs (AMD EPYC).", "Together these used 10 vCPU-minutes.", "Of these, the runs added for a study of the band edges with spin–orbit coupling (methods run: r²SCAN+SOC) used 4.5 vCPU-minutes.", "A calculation may also rest on runs that weren't added for it."]}}